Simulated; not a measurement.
{"formula": "La3Co4Ga4", "space_group": "I-43m", "property": "orbital make-up of the electronic states", "method": {"name": "r²SCAN, with Löwdin's projections of the states", "program": "our DFT code", "known_error": "In our tests on 61 crystals, our DFT code and VASP agreed within 0.05 eV on a centre and 1 point on a share nine times in ten, but another choice of orbitals often changes a share by 10 to 60% of itself, and typically moves a centre by 0.1 eV, or by 0.3 for an early metal's d and 0.7 for a metal's p."}, "notes": ["Our DFT code projects the states on free atoms' orbitals, made orthogonal by Löwdin's method, and our own script averages over energy, so counts and shares are approximate.", "A shell's centre is the mean energy of the middle 80% of its filled states, over all its element's atoms, and its marks are the means around their 10% and 90% points. Its count includes its share of the bonds, so a formally empty shell has one too.", "Energies are from the Fermi level, and states are counted down to −12 eV, or −17 for La 5d, Ga 4s and Ga 4p. A shell may have gaps between its marks, so its centre is a mean and needn't be a level. Weight in a distant band can pull a mark far out, and the centre too.", "Densities of states are of both spins, and are converged to about 5%, except beside narrow peaks and in dips. Those at the Fermi level are averaged over about 0.1 eV, so beside a steep edge they take in its tail.", "The rest of the states lies in shells that aren't named, such as most elements' outer s, or in no orbital, as between the atoms. Most metals' empty p shells aren't projected on, so their neighbours' counts and shares take in part of that weight.", "The d shell of La is wide enough to take in part of the neighbours' states, so its weight in the filled states and at the Fermi level can be too high.", "The f shell of La is empty in the free atom, so its count is mixed in from other states, and its weight in the filled states and at the Fermi level depends much on the projection.", "The remaining notes are on the crystal's structure and ground state.", "r²SCAN puts the magnetic metals Cr, Fe and Co too low in energy beside many of their compounds, so one that has been made can seem unstable, most of all where that element is among its competing phases.", "r²SCAN can give a metal moments that are too large, or that the real one lacks, and can choose the wrong order."], "caution": "The crystal's structure or ground state is in some doubt; see the notes after the results.", "values": {"filled_shells": {"La 5d": {"electrons_per_atom": 2.3, "centre_eV": -2.26, "lower_mark_eV": -6.5, "upper_mark_eV": -0.3}, "La 4f": {"electrons_per_atom": 0.2, "centre_eV": -1.26, "lower_mark_eV": -3.9, "upper_mark_eV": -0.2}, "Co 3d": {"electrons_per_atom": 7.8, "centre_eV": -1.91, "lower_mark_eV": -3.4, "upper_mark_eV": -0.6}, "Ga 4s": {"electrons_per_atom": 1.2, "centre_eV": -6.4, "lower_mark_eV": -7.7, "upper_mark_eV": -3.0}, "Ga 4p": {"electrons_per_atom": 2.3, "centre_eV": -2.21, "lower_mark_eV": -5.2, "upper_mark_eV": -0.5}}, "states_at_the_fermi_level_per_eV_per_atom": 0.61, "mean_states_per_eV_per_atom_in_ranges_from_the_fermi_level": {"−1.5 to 0 eV": 1.17, "−0.3 to 0 eV": 0.76, "0 to 0.3 eV": 0.58, "0 to 1.5 eV": 0.61}, "shares_at_the_fermi_level_percent": {"Co 3d": 41, "La 5d": 26, "Ga 4p": 22, "La 4f": 4, "Ga 4s": 1, "the rest": 5}, "states_at_the_fermi_level_per_eV_per_atom_of_its_element": {"La 5d": 0.58, "La 4f": 0.092, "Co 3d": 0.68, "Ga 4s": 0.024, "Ga 4p": 0.37}}, "structure": {"cell": {"a": 7.493}, "sites": [["La", "6b", 0, 0.5, 0.5], ["Co", "8c", 0.118, 0.118, 0.118], ["Ga", "8c", 0.3015, 0.3015, 0.3015]], "relaxed_in": "r²SCAN", "starting_structure": "a calculated one from the Alexandria database"}, "ground_state": {"method": "r²SCAN", "program": "our DFT code", "energy_above_hull_meV_per_atom": 81, "magnetic_order": "antiferromagnetic"}, "notes_on_the_results": {"notes": ["Within 1.5 eV of the Fermi level the density of states, per eV and atom and averaged over about 0.1 eV, is highest (1.50) at −1.00 eV. It stays above half of that from −2.98 to −0.12 eV, which reaches beyond those 1.5 eV. Within 1.5 eV of the Fermi level it is lowest (0.35) at +0.50 eV.", "The remaining notes are on the crystal's structure and ground state.", "In its magnetic order, a distortion strains the crystal by up to 1.5% and shifts atoms by up to 0.06 Å, which is averaged out in the structure that is given."]}, "run_times": {"this_property": ["Our DFT code, r²SCAN single point with density of states (22 atoms, 144 k-points, 726-point k-mesh for the density of states, spin-polarised): 3.8 min on 16 vCPUs (AMD EPYC)."]}}